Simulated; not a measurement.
{"material": "amorphous SiO₂/largely crystalline HfO₂ with an oxide layer of 50% La and 50% Lu, at 3.6×10¹⁴ cations/cm²", "family": "thinner and thicker dipole layers between amorphous silica and largely crystalline hafnia", "design": {"dopant": "Lu", "codopant": "La", "share": 50, "cations": 4}, "added_cations_1e14_per_cm2": {"La": 1.81, "Lu": 1.81}, "method": "Learned potentials made this structure. NEP89 quenched the two films, and PET-MAD relaxed them, and then, with every mass set to 25 u, melted the middle of the stack at 5000 K, held it at 3200 K for 4.5 ps, cooled it to 1400 K in 9 ps and then to 100 K, and relaxed it. r²SCAN at 500 eV (PAW, Γ point, dipole correction) then relaxed it for up to 12 steps, towards 0.12 eV/Å. Atoms tagged 0 stayed where the potentials put them, and those tagged 2 moved as one body. The undoped stacks' and crystalline oxides' values were calculated beforehand in the DFT code, with the same PAW files. A threshold shift is the vacuum step of a blank, which is the same stack with a layer of HfO₂, less this stack's. The blank's layer has as many cations as this one. What HSE06 adds to the blank is taken from a blank with eight. No cell was tested for whether bonds still join the silica to the hafnia.", "check_against_measurements": "At this dose the method failed its check. With La, Al and Y, mean shifts from the blank were 0.165 V off, where predicting no shift gives 0.166, though the three came out in the measured order. From the stack with no layer, which wasn't the check's zero, they were 0.05 V off. The measured values were interpolated or scaled from other doses, and the other elements and quantities are unchecked at this one. Measured with La alone, in other stacks: −55 mV for each 10¹⁴/cm² (Suarez-Segovia et al., IEEE Electron Device Letters), and −0.35 V from a cap of unknown dose (Sato et al., VLSI Symposium 2008). No measured shift was compared for Lu.", "limits": "There is no silicon channel, gate metal or fixed charge, and the layer was put at the interface by hand. The potentials have no explicit long-range electrostatics. PET-MAD's energies favour large dipoles more than r²SCAN's do, so it probably exaggerates differences between layers. The slab's free faces can set its gap. The melt's height is fixed by an assumed volume for each oxide, which the added thickness mostly repeats.", "note": "This is one small glass. Its step scatters from glass to glass by 0.6 to 1.2 V, depending on the layer, so only the mean of many is a prediction. A state's shares are as the DFT code divides it among the atoms, and another division would give other shares.", "zero_of_the_shifts": "The blank only adds HfO₂ to HfO₂, which should shift nothing, yet its vacuum step lies 0.21 ± 0.05 V from that of the stack with no layer, for an unknown cause. So the zero of these shifts is unsure by about that much, and those from the blank were mostly more negative than the measured ones.", "threshold_shift_of_all_cells_V": {"mean": -0.319, "standard_error": 0.07, "cells": 128, "mean_from_the_stack_with_no_layer": -0.106}, "r2SCAN": {"vacuum_step_hafnia_less_silica_eV": -1.234, "slab_gap_eV": 4.374, "highest_filled_state_shares": {"O": 0.94, "Si": 0.02, "Hf": 0.02, "Lu": 0.02, "La": 0.0}, "lowest_empty_state_shares": {"O": 0.41, "Si": 0.0, "Hf": 0.58, "Lu": 0.0, "La": 0.0}, "threshold_shift_V": -0.468, "largest_force_left_eV_per_angstrom": 0.108, "dopants": {"La": {"effective_coordination_number": 4.53, "oxygen_bond_angstrom": 2.378, "share_of_its_oxygens_on_Si": 1.0, "share_of_its_oxygens_on_Hf": 0.0}, "Lu": {"effective_coordination_number": 4.94, "oxygen_bond_angstrom": 2.182, "share_of_its_oxygens_on_Si": 0.38, "share_of_its_oxygens_on_Hf": 0.62}}, "Si_O_Si_bridges": 40, "oxygens_on_one_Si": 16, "O_O_bonds": 0}, "structure_from_the_learned_potentials": {"cell_angstrom": [10.5, 10.5, 28.0], "elements": "O Si Si O O Si Si O O Si O O Si O O O O O Si O O O O O O O O O Si O O Si O O O Si Si O O O Si O O O Si O O Si O O Si Si Si O Si O O O O Si O O Si Si Si O Si Si O O O O O O Hf O Hf Hf O O O O Hf Hf O Hf O O O O O O Hf Hf O O Hf Hf O O Hf O O Hf Hf O O O O Hf Hf O O Hf O O Hf O O O O O Hf O O Hf O Hf O Hf O O O O Hf O O O Hf O O O O Hf O Lu O O Lu O O La La O", "tags": "0111010000010110100011110101010100000000111101111010001110010101110110011122112221212211122212112211221222211112112111221212121112222212112211211111111111", "positions_angstrom": [[0.079, 10.281, 7.697], [0.076, 3.755, 14.111], [6.626, 4.294, 12.198], [0.968, 3.818, 9.907], [1.404, 2.57, 7.494], [10.05, 1.69, 15.299], [5.028, 10.358, 7.062], [2.867, 2.865, 5.383], [10.083, 4.404, 7.717], [9.795, 4.608, 6.106], [2.537, 8.238, 8.466], [4.268, 1.437, 10.962], [1.362, 2.436, 5.872], [9.976, 10.085, 12.409], [2.522, 6.904, 15.123], [9.0, 10.304, 5.538], [5.609, 3.624, 13.293], [5.268, 10.115, 8.641], [1.043, 3.939, 8.293], [8.203, 4.44, 5.754], [8.161, 9.33, 9.107], [6.029, 5.642, 11.444], [0.603, 4.953, 14.967], [0.375, 9.05, 10.008], [4.459, 1.349, 6.758], [1.839, 0.231, 11.37], [0.972, 0.906, 5.482], [5.997, 7.848, 9.898], [0.024, 10.211, 6.06], [2.249, 5.191, 11.923], [4.045, 9.175, 6.529], [2.322, 8.167, 14.186], [6.815, 3.069, 7.538], [0.403, 8.743, 5.539], [2.076, 5.134, 7.899], [9.358, 0.05, 8.75], [3.682, 5.298, 8.12], [0.218, 3.483, 5.345], [10.279, 6.094, 5.656], [7.656, 1.917, 5.419], [5.125, 6.591, 10.525], [1.788, 7.722, 12.694], [7.886, 4.893, 12.98], [0.019, 3.927, 12.506], [0.621, 7.326, 6.279], [4.377, 5.447, 9.568], [2.169, 2.69, 11.917], [2.961, 1.31, 11.891], [6.583, 10.499, 10.784], [2.228, 7.192, 6.068], [5.254, 8.662, 14.775], [4.264, 2.882, 6.23], [7.805, 0.562, 6.284], [8.265, 0.832, 7.829], [0.307, 10.308, 11.068], [0.84, 2.201, 14.402], [9.193, 0.347, 15.106], [6.435, 10.212, 6.279], [4.238, 3.925, 7.487], [2.338, 6.75, 11.548], [4.31, 6.599, 7.367], [1.404, 6.769, 10.222], [3.308, 7.849, 7.077], [1.315, 3.943, 11.497], [1.094, 7.905, 9.129], [9.923, 0.808, 10.062], [7.058, 3.302, 5.967], [6.578, 9.378, 9.638], [3.866, 7.244, 11.301], [5.545, 3.432, 5.35], [0.199, 7.421, 7.863], [9.24, 3.101, 14.966], [1.784, 10.379, 18.636], [5.833, 7.176, 14.315], [4.169, 3.755, 21.129], [0.287, 3.758, 22.604], [8.435, 7.524, 17.423], [5.466, 8.874, 18.336], [5.584, 5.51, 20.646], [3.055, 5.505, 20.841], [2.729, 0.254, 22.652], [7.431, 9.383, 17.96], [6.833, 2.004, 22.23], [0.183, 5.378, 18.575], [8.306, 5.505, 20.841], [6.834, 9.004, 22.23], [10.021, 9.02, 17.169], [1.506, 6.852, 17.88], [6.202, 9.822, 14.179], [7.978, 7.253, 22.653], [5.538, 3.758, 22.601], [5.582, 2.008, 20.644], [2.243, 5.321, 16.211], [1.584, 9.002, 22.231], [9.741, 0.476, 19.041], [1.4, 4.08, 17.745], [1.584, 5.504, 22.232], [4.17, 7.255, 21.13], [8.39, 7.952, 15.496], [9.054, 7.465, 13.141], [1.583, 2.004, 22.229], [0.288, 0.258, 22.603], [2.905, 1.897, 17.551], [9.421, 3.755, 21.129], [9.42, 7.256, 21.13], [0.287, 7.259, 22.606], [0.333, 2.009, 20.646], [7.851, 1.909, 17.048], [6.677, 6.92, 18.139], [7.684, 6.465, 14.186], [5.196, 5.545, 18.517], [3.056, 9.004, 20.841], [9.287, 5.67, 17.148], [8.155, 3.87, 17.133], [7.979, 0.254, 22.652], [9.419, 3.762, 18.92], [8.769, 0.218, 17.38], [4.143, 3.796, 19.072], [2.728, 7.252, 22.654], [3.055, 2.007, 20.84], [5.087, 8.782, 16.407], [8.305, 9.006, 20.841], [9.715, 9.017, 14.083], [2.73, 3.754, 22.655], [9.693, 7.32, 19.08], [9.419, 0.256, 21.128], [0.102, 1.544, 16.817], [4.847, 2.16, 18.116], [4.783, 0.24, 18.817], [4.169, 0.256, 21.128], [5.537, 0.259, 22.602], [0.335, 5.509, 20.647], [8.306, 2.006, 20.84], [5.537, 7.258, 22.605], [0.837, 8.651, 18.577], [0.334, 9.008, 20.645], [4.277, 7.346, 19.028], [4.224, 5.466, 16.807], [6.834, 5.504, 22.231], [5.584, 9.008, 20.646], [7.262, 5.021, 15.66], [5.029, 2.264, 16.098], [7.98, 3.754, 22.654], [1.125, 1.714, 18.569], [3.76, 8.904, 14.12], [2.991, 1.87, 15.34], [1.094, 9.099, 14.69], [3.082, 3.884, 15.071], [5.234, 4.254, 15.289], [6.389, 3.916, 17.988], [6.908, 3.057, 11.188], [5.953, 2.164, 9.376], [5.945, 1.071, 12.799], [3.556, 1.08, 13.398]]}, "structure_after_r2SCAN": {"cell_angstrom": [10.5, 10.5, 28.0], "elements": "O Si Si O O Si Si O O Si O O Si O O O O O Si O O O O O O O O O Si O O Si O O O Si Si O O O Si O O O Si O O Si O O Si Si Si O Si O O O O Si O O Si Si Si O Si Si O O O O O O Hf O Hf Hf O O O O Hf Hf O Hf O O O O O O Hf Hf O O Hf Hf O O Hf O O Hf Hf O O O O Hf Hf O O Hf O O Hf O O O O O Hf O O Hf O Hf O Hf O O O O Hf O O O Hf O O O O Hf O Lu O O Lu O O La La O", "tags": "0111010000010110100011110101010100000000111101111010001110010101110110011122112221212211122212112211221222211112112111221212121112222212112211211111111111", "positions_angstrom": [[0.079, 10.281, 7.697], [-0.047, 3.802, 14.034], [6.651, 4.298, 12.199], [0.964, 3.814, 9.894], [1.404, 2.57, 7.494], [9.915, 1.728, 15.223], [5.028, 10.358, 7.062], [2.867, 2.865, 5.383], [10.083, 4.404, 7.717], [9.795, 4.608, 6.106], [2.537, 8.238, 8.466], [4.228, 1.552, 10.922], [1.362, 2.436, 5.872], [10.021, 10.149, 12.377], [2.46, 6.914, 15.045], [9.0, 10.304, 5.538], [5.654, 3.632, 13.318], [5.268, 10.115, 8.641], [1.043, 3.939, 8.293], [8.203, 4.44, 5.754], [8.152, 9.353, 9.141], [6.013, 5.663, 11.496], [0.501, 4.995, 14.887], [0.359, 9.041, 9.992], [4.459, 1.349, 6.758], [1.889, 0.2, 11.271], [0.972, 0.906, 5.482], [5.982, 7.845, 9.912], [0.024, 10.211, 6.06], [2.23, 5.165, 11.92], [4.045, 9.175, 6.529], [2.226, 8.183, 14.13], [6.815, 3.069, 7.538], [0.403, 8.743, 5.539], [2.076, 5.134, 7.899], [9.358, 0.05, 8.75], [3.682, 5.298, 8.12], [0.218, 3.483, 5.345], [10.279, 6.094, 5.656], [7.656, 1.917, 5.419], [5.112, 6.587, 10.54], [1.719, 7.722, 12.639], [7.927, 4.913, 12.945], [-0.071, 3.973, 12.432], [0.621, 7.326, 6.279], [4.389, 5.441, 9.568], [2.035, 2.649, 11.93], [2.925, 1.333, 11.834], [6.532, 10.48, 10.822], [2.228, 7.192, 6.068], [5.115, 8.72, 14.729], [4.264, 2.882, 6.23], [7.805, 0.562, 6.284], [8.265, 0.832, 7.829], [0.336, 10.323, 11.022], [0.703, 2.242, 14.326], [9.068, 0.382, 14.982], [6.435, 10.212, 6.279], [4.238, 3.925, 7.487], [2.313, 6.725, 11.535], [4.31, 6.599, 7.367], [1.404, 6.745, 10.197], [3.308, 7.849, 7.077], [1.263, 3.945, 11.484], [1.092, 7.898, 9.125], [9.948, 0.831, 10.035], [7.058, 3.302, 5.967], [6.563, 9.377, 9.662], [3.841, 7.223, 11.307], [5.545, 3.432, 5.35], [0.199, 7.421, 7.863], [9.127, 3.16, 14.914], [1.624, 10.391, 18.573], [5.695, 7.271, 14.209], [4.039, 3.754, 21.041], [0.157, 3.757, 22.516], [8.309, 7.52, 17.324], [5.347, 8.862, 18.268], [5.455, 5.509, 20.558], [2.925, 5.504, 20.753], [2.599, 0.253, 22.564], [7.293, 9.397, 17.844], [6.703, 2.003, 22.142], [0.067, 5.389, 18.488], [8.176, 5.504, 20.754], [6.704, 9.003, 22.142], [9.886, 9.041, 17.07], [1.372, 6.864, 17.778], [6.096, 9.891, 14.212], [7.848, 7.253, 22.565], [5.408, 3.757, 22.513], [5.452, 2.007, 20.556], [2.154, 5.332, 16.12], [1.454, 9.002, 22.143], [9.578, 0.496, 18.947], [1.28, 4.1, 17.654], [1.454, 5.503, 22.144], [4.04, 7.254, 21.043], [8.32, 7.92, 15.391], [8.814, 7.633, 12.951], [1.454, 2.003, 22.142], [0.158, 0.257, 22.515], [2.754, 1.901, 17.495], [9.291, 3.754, 21.042], [9.29, 7.256, 21.042], [0.157, 7.259, 22.518], [0.203, 2.008, 20.558], [7.801, 1.945, 16.877], [6.565, 6.929, 18.082], [7.531, 6.558, 14.037], [5.082, 5.548, 18.428], [2.926, 9.003, 20.754], [9.19, 5.688, 17.06], [8.056, 3.913, 16.996], [7.849, 0.253, 22.564], [9.286, 3.777, 18.82], [8.634, 0.223, 17.275], [4.045, 3.803, 18.992], [2.598, 7.251, 22.566], [2.925, 2.006, 20.752], [4.926, 8.783, 16.357], [8.176, 9.005, 20.753], [9.604, 9.054, 13.999], [2.6, 3.753, 22.567], [9.561, 7.331, 18.986], [9.289, 0.255, 21.04], [0.004, 1.528, 16.716], [4.674, 2.133, 18.037], [4.642, 0.226, 18.755], [4.039, 0.255, 21.041], [5.407, 0.258, 22.514], [0.205, 5.509, 20.559], [8.176, 2.005, 20.752], [5.407, 7.257, 22.517], [0.693, 8.662, 18.479], [0.204, 9.007, 20.558], [4.15, 7.334, 18.946], [4.112, 5.493, 16.729], [6.704, 5.503, 22.143], [5.454, 9.007, 20.559], [7.167, 5.12, 15.558], [4.888, 2.166, 16.032], [7.85, 3.753, 22.566], [0.965, 1.72, 18.492], [3.627, 8.985, 14.078], [2.847, 1.851, 15.267], [0.976, 9.071, 14.65], [3.004, 3.872, 15.019], [5.174, 4.189, 15.328], [6.221, 3.912, 17.731], [6.906, 3.074, 11.177], [5.952, 2.153, 9.362], [5.892, 1.118, 12.809], [3.506, 1.101, 13.343]]}, "run_times": ["melt and quench of 2 cells with the learned potential PET-MAD, 64 runs (154 atoms): 2,233 to 4,545 s each on 4 vCPUs (AMD EPYC, Intel Xeon).", "r²SCAN relaxation, 128 runs (154 atoms): 103 to 852 s each on 16 vCPUs (AMD EPYC, Intel Xeon).", "HSE06 single point, 4 runs (154 atoms): 422 to 694 s each on 16 vCPUs (AMD EPYC)."]}